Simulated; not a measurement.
{"formula": "La4NS3Cl3", "space_group": "P6_3mc", "property": "Pockels effect", "method": {"name": "r²SCAN perturbation theory for χ⁽²⁾, the Raman tensors, the Born charges and the vibrations at Γ, in a clamped cell at 0 K and at low optical frequency", "program": "The DFT code, with our own scripts for combining those by Veithen, Gonze and Ghosez's formula", "known_error": "In our tests on ten bulk crystals with gaps over 1.5 eV in r²SCAN, a main entry was typically 16% from the measured one and 0.6 to 1.3 times it, but three or four times off against films of AlN and GaN, and other entries were rougher."}, "notes": ["r is in Voigt's notation, with x along a and z along c. Symmetry gives the entries that aren't listed, and all change sign in the inverted crystal.", "Each largest value is over all polarisations of the light and directions of the field. The field's sense, which isn't given, is the one that makes r positive, and its parts' signs follow that.", "A field E changes the refractive index n by −n³rE/2.", "The remaining notes are on the crystal's structure and ground state.", "The gap in r²SCAN is typically 20 to 30% too narrow, by our tests."], "structure": {"cell": {"a": 9.456, "c": 7.032}, "sites": [["La", "2b", "1/3", "2/3", 0], ["La", "6c", 0.2011, 0.7989, 0.4583], ["N", "2b", "1/3", "2/3", 0.3443], ["S", "6c", 0.4685, 0.5315, 0.7392], ["Cl", "6c", 0.1312, 0.8688, 0.0673]], "relaxed_in": "r²SCAN", "starting_structure": "a calculated one from the Materials Project"}, "values": {"largest_r_pm_per_V": 4.26, "largest_n3r_pm_per_V": 53.5, "largest_n3r_over_the_permittivity_along_the_field_pm_per_V": 2.85, "of_the_largest_r": {"light_polarised": "along c", "field": "along c", "electrons_part_pm_per_V": 1.17, "ions_part_pm_per_V": 3.09, "clamped_permittivity_along_the_field": 18.8, "vibrations_that_give_most": [{"frequency_cm-1": 180, "part_pm_per_V": 1.88, "kinetic_energy": "82% on S"}, {"frequency_cm-1": 405, "part_pm_per_V": 0.9, "kinetic_energy": "95% on N"}, {"frequency_cm-1": 138, "part_pm_per_V": 0.77, "kinetic_energy": "83% on La and 16% on Cl"}]}, "r_pm_per_V": {"r33": -4.26, "r13": 0.86, "r51": 0.33}, "electrons_parts_pm_per_V": {"r33": -1.17, "r13": 0.29, "r51": 0.27}, "ions_parts_pm_per_V": {"r33": -3.09, "r13": 0.57, "r51": 0.06}, "refractive_indices_for_light_polarised": {"across c": 2.25, "along c": 2.324}}, "ground_state": {"method": "r²SCAN", "program": "dft", "energy_above_hull_meV_per_atom": 0, "magnetic_order": "none"}, "notes_on_the_results": {"notes": ["The electrons' response keeps r²SCAN's own gap, which is about 3.4 eV on its k-mesh, though a mesh can miss the band edges. The cell is clamped, as above its acoustic resonances, so the part that a piezoelectric strain adds is left out.", "The product n³r is largest for about the same light and field as r.", "The ratio of n³r to the clamped permittivity along the field is largest for about the same light and field as r."]}, "run_times": {"this_property": ["r²SCAN DFPT Raman tensors and χ⁽²⁾ with their ground state (22 atoms, 12 k-points, further k-points of its own for the field's response): 5.0 min on 16 vCPUs (Intel Xeon).", "r²SCAN DFPT Γ-point phonons, permittivity and Born charges with their ground state (22 atoms, 36 k-points, further k-points of its own for the field's response): 93 s on 16 vCPUs (AMD EPYC).", "Together these used 1.8 vCPU-hours."]}}